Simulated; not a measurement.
{"formula": "K2LiNbO4", "space_group": "C2/m", "property": "relaxed structure and formation energy", "method": {"name": "r²SCAN", "program": "dft", "known_error": "On oxides and halides in our tests, it missed measured formation enthalpies by 0.07 eV per atom and volumes by 1% on average. Its competing phases and elements may have used any of our builds. Put on one zero, their energies agreed within 0.13 meV per atom in nine of ten, but about one magnetic run in fifty ended in another state."}, "notes": ["The hull is built from a list of measured and predicted phases of these elements, in the same method. Most of those were relaxed by a learned potential and then loosely by DFT, which in a few left the potential's cell as it was.", "In our tests the cohesive energies of 22 transition metals missed by 0.4 eV per atom on average, and a compound carries its elements' errors in proportion.", "A label such as K1 counts that element's sites, in the structure's order.", "The formation energy is relative to bcc K, bcc Li, bcc Nb and O₂ molecules.", "In a wide-gap oxide of Ti, V, Nb, Ta, Mo or W, the gap in r²SCAN is typically 0 to 15% below the measured edge of absorption, by our tests."], "caution": "Some of these results are doubtful; see the notes after them.", "structure": {"cell": {"a": 8.389, "b": 7.797, "c": 8.239, "beta": 89.21}, "sites": [["K", "4g", 0, 0.2233, 0], ["K", "4i", 0.2629, 0, 0.28], ["Li", "4h", 0, 0.1756, 0.5], ["Nb", "4i", 0.3125, 0, 0.7242], ["O", "4i", 0.1489, 0, 0.577], ["O", "4i", 0.2459, 0, 0.9417], ["O", "8j", 0.0606, 0.308, 0.3057]], "relaxed_in": "r²SCAN", "before_relaxation": {"source": "a calculated one from the Open Quantum Materials Database", "space_group": "C2/m", "cell": {"a": 8.453, "b": 7.921, "c": 7.675, "beta": 90.98}, "sites": [["K", "4g", 0, 0.2109, 0], ["K", "4i", 0.2888, 0, 0.3277], ["Li", "4h", 0, 0.173, 0.5], ["Nb", "4i", 0.2872, 0, 0.7513], ["O", "4i", 0.0796, 0, 0.6649], ["O", "4i", 0.2815, 0, 0.9955], ["O", "8j", 0.1081, 0.3083, 0.3296]]}}, "values": {"formation_energy_eV_per_atom": -2.464, "energy_above_hull_meV_per_atom": 7, "cohesive_energy_eV_per_atom": 5.1, "band_gap_eV": 4.84, "gap_is_direct": true, "least_direct_gap_eV": 4.84, "density_g_per_cm3": 2.98, "volume_Å3_per_atom": 16.84, "magnetic_order": "none", "dimensions_of_bonding": 3, "is_polar": false, "nearest_neighbours_Å": {"Nb–O": 1.84, "Li–O": 1.96, "K–O": 2.62}, "neighbours": {"K1": "6 O (2 at 2.66, 2 at 2.74 and 2 at 3.08 Å)", "K2": "6 O at 2.62 to 2.95 Å", "Li": "4 O (2 at 1.96 and 2 at 1.97 Å) [LiO₄ tetrahedron, angles 92 to 118°]", "Nb": "4 O (1 at 1.84, 2 at 1.85 and 1 at 1.87 Å) [NbO₄ tetrahedron, angles 107 to 115°]", "O1": "1 Nb at 1.84 Å, 2 Li at 1.96 Å and 1 K at 2.62 Å", "O2": "1 Nb at 1.87 Å and 5 K (2 at 2.74, 1 at 2.79 and 2 at 3.08 Å)", "O3": "1 Nb at 1.85 Å, 1 Li at 1.97 Å and 3 K (1 at 2.66, 1 at 2.92 and 1 at 2.95 Å)"}, "shortest_distances_of_other_pairs_Å": {"Li–Li": 2.74, "K–Li": 3.15, "K–K": 3.48, "Li–Nb": 3.49, "K–Nb": 3.52}, "lowest_mixture_of_other_formulas": [{"formula": "K3NbO4", "space_group": "P-1", "share_of_atoms": 0.667, "formation_energy_eV_per_atom": -2.393, "structure_is_by_analogy": true}, {"formula": "Li3NbO4", "space_group": "I-43m", "share_of_atoms": 0.333, "formation_energy_eV_per_atom": -2.628, "structure_is_from": "the Materials Project"}], "energy_above_that_mixture_meV_per_atom": 7}, "notes_on_the_results": {"notes": ["DFT reaches this structure both by itself and after a learned potential has taken the relaxation's first steps. No distortion of lower symmetry was looked for, except any that an order of spins or orbitals brings, so the crystal may be unstable against one.", "The crystal's relaxation moved far from the starting structure.", "Through its 4 O, Li shares an edge with 1 Li, and corners with 4 Nb. Through its 4 O, Nb shares corners with 4 Li. That count leaves out K.", "Another structure of this formula, one from the Materials Project in space group P2_1/c, lies 11 meV per atom above the crystal.", "No moments survive from a start with parallel spins.", "The band gap is direct, at Γ."]}, "run_times": {"relaxation_and_ground_state": ["The learned potential PET-MAD, first guess at the structure, which DFT may not use (16 atoms): 16 s on 4 vCPUs (Intel Xeon).", "r²SCAN single point, 2 runs (16 atoms, 32 k-points, spin-polarised): 20 s each on 4 vCPUs (Intel Xeon).", "r²SCAN single point (16 atoms, 150 k-points): 4 s on 16 vCPUs (AMD EPYC).", "r²SCAN relaxation, 2 runs (16 atoms): 3 s (30 k-points, 2 steps) and 5 s (32 k-points, 7 steps) on 16 vCPUs (AMD EPYC).", "r²SCAN relaxation (16 atoms, 30 k-points, 9 steps): 15 s on 4 vCPUs (AMD EPYC).", "r²SCAN single point with band energies (16 atoms, 32 k-points, bands at 86 k-points): 14 s on 16 vCPUs (Intel Xeon).", "r²SCAN single point with band energies (16 atoms, 32 k-points, bands at 5 k-points): 7 s on 4 vCPUs (AMD EPYC).", "Together these used 12 vCPU-minutes."]}}